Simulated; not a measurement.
{"material": "amorphous Hf₀.₈Al₀.₂O₁.₉ on Ge", "family": "amorphous insulators on silicon, germanium and other cubic channels", "design": {"channel": "Ge", "host": "Hf", "guest": "Al", "share": 0.2, "nitrogen": 0}, "what": "one periodic stack of amorphous Hf₀.₈Al₀.₂O₁.₉ and Ge(001), with two interfaces", "formula": "Al8Hf32Ge88O92", "method": "A stack is periodic, with two abrupt interfaces on Ge(001), and has no native oxide, interlayer, hydrogen or fixed charge. The insulator has just enough extra anions to take the electrons of the faces' cut bonds. The insulator was melted and quenched between the faces by the learned potential PET-MAD, with every mass set to 25 u, under restraints that keep the channel whole, its back bonds free of anions, the anions apart and the film unpolarised. Then r²SCAN relaxed it for up to about eight steps at one k-point, with the channel's inner planes held, and lined up the two sides by the potentials at their atoms. The insulator's edges are medians over 6 cells of the glass alone, which PET-MAD quenched and r²SCAN relaxed. They are from PBE0 with 1/ε∞ of exact exchange, in one snapshot of PET-MAD's zero-point and 300 K vibrations. The channel's edges are HSE06's at r²SCAN's lattice, with the valence edge raised as spin–orbit coupling raises r²SCAN's. The code is our DFT code, but for the channel's lattice and spin–orbit shift and the glass's ε∞, which are VASP's.", "check_against_measurements": {"summary": "This method failed its check, against internal photoemission from one group on 12 channels and photoemission from seven groups on silicon. Between channels, a change in the insulator's conduction edge over the channel's valence edge was 0.68 eV off (root mean square), where 0.5 was allowed and predicting no change gives 0.70. A change of insulator was 0.69 eV off for electrons, against 0.64, and 0.87 for holes, against 0.92. Without silica, both were about twice as far off as predicting no change. Against internal photoemission, the conduction edges of insulators other than silica lay 0.5 eV too low on silicon, on average, and 0.5 eV too high on germanium. Barriers for holes were 0.7 eV too high on average, and Al₂O₃'s and HfO₂'s on silicon 0.9 to 2.3 eV too high. Nine of the alloy channels weren't compared, SiGe among them. The channel's gap, which the barrier for electrons subtracts, is unchecked, as are the density, the permittivity and the bonds.", "properties": {}}, "caveats": ["The potential feels no long-range field, and it sets where the ions near the interface end up, and so the interface's dipole. Melting eight pairs again in r²SCAN moved their mean barriers by up to 0.7 eV, and the standard errors leave that out.", "A stack has a gap if r²SCAN gives it over 0.3 eV at its one k-point. The others are averaged in, and the mean is unsound if they are the majority.", "By our own rule, a cell is partly crystallised if its cations' strongest Bragg peak is over half a perfect crystal's. Glassy ones have 0.15 to 0.4 of it, and some lie between.", "The hybrid's gaps of these glasses can miss those of real films by about 2 eV either way. Silica's is 9.9 eV against a measured 8.9 (Afanas'ev and Stesmans, 2000)."], "against_photoemission": "This very pair wasn't compared. In the check's HfO₂ on Ge, the insulator's conduction edge over the channel's valence edge is 0.52 eV above one group's measured value, and the barrier for holes is within 0.1 eV of what follows from that group's gap of the insulator. This design may miss by another amount.", "this_stack": {"electron_barrier_ev": 2.99, "hole_barrier_ev": 2.782, "r2scan_gap_at_one_k_point_ev": 0.388}, "mean_of_all_stacks": {"electron_barrier_ev": 2.818, "hole_barrier_ev": 2.953, "percent_with_a_gap": 90.0}, "partly_crystallised": false, "strongest_bragg_peak_of_the_cations": 0.26, "mean_atom_of_the_channel_faces": {"bonds_to_insulator_anions": 2.125, "bonds_to_insulator_cations": 0.062, "bonds_along_the_face": 0.125, "share_with_under_four_bonds": 0.0}, "largest_force_left_ev_angstrom": 0.091, "quench_ps": 13.8, "structure_from_learned_potential": {"lattice_angstrom": [[11.361, 0.0, 0.0], [0.0, 11.361, 0.0], [0.0, 0.0, 30.06]], "sites_fractional": [["Ge", 0.0449, 0.0345, 0.4781], ["Ge", 0.2478, 0.24, 0.4581], ["Ge", 0.9773, 0.469, 0.4786], ["Ge", 0.2853, 0.7554, 0.4778], ["Ge", 0.493, 0.9721, 0.4703], ["Ge", 0.8091, 0.2892, 0.4764], ["Ge", 0.4558, 0.4429, 0.4798], ["Ge", 0.7596, 0.736, 0.468], ["Ge", 0.1125, 0.3723, 0.4222], ["Ge", 0.3843, 0.1114, 0.4213], ["Ge", 0.1319, 0.8694, 0.4322], ["Ge", 0.3773, 0.6083, 0.4283], ["Ge", 0.6291, 0.3633, 0.4338], ["Ge", 0.8826, 0.1229, 0.4301], ["Ge", 0.629, 0.8617, 0.4235], ["Ge", 0.8829, 0.6089, 0.424], ["Ge", 0.9942, 0.2438, 0.3768], ["Ge", 0.2477, 0.992, 0.3786], ["Ge", 0.0035, 0.7486, 0.3812], ["Ge", 0.2452, 0.4984, 0.3789], ["Ge", 0.506, 0.2492, 0.3796], ["Ge", 0.7514, 0.9994, 0.3808], ["Ge", 0.4971, 0.7412, 0.3788], ["Ge", 0.7429, 0.4946, 0.3802], ["Ge", 0.125, 0.125, 0.3307], ["Ge", 0.375, 0.375, 0.3307], ["Ge", 0.125, 0.625, 0.3307], ["Ge", 0.375, 0.875, 0.3307], ["Ge", 0.625, 0.125, 0.3307], ["Ge", 0.875, 0.375, 0.3307], ["Ge", 0.625, 0.625, 0.3307], ["Ge", 0.875, 0.875, 0.3307], ["Ge", 0.0, 0.0, 0.2834], ["Ge", 0.25, 0.25, 0.2834], ["Ge", 0.0, 0.5, 0.2834], ["Ge", 0.25, 0.75, 0.2834], ["Ge", 0.5, 0.0, 0.2834], ["Ge", 0.75, 0.25, 0.2834], ["Ge", 0.5, 0.5, 0.2834], ["Ge", 0.75, 0.75, 0.2834], ["Ge", 0.125, 0.375, 0.2362], ["Ge", 0.375, 0.125, 0.2362], ["Ge", 0.125, 0.875, 0.2362], ["Ge", 0.375, 0.625, 0.2362], ["Ge", 0.625, 0.375, 0.2362], ["Ge", 0.875, 0.125, 0.2362], ["Ge", 0.625, 0.875, 0.2362], ["Ge", 0.875, 0.625, 0.2362], ["Ge", 0.0, 0.25, 0.189], ["Ge", 0.25, 0.0, 0.189], ["Ge", 0.0, 0.75, 0.189], ["Ge", 0.25, 0.5, 0.189], ["Ge", 0.5, 0.25, 0.189], ["Ge", 0.75, 0.0, 0.189], ["Ge", 0.5, 0.75, 0.189], ["Ge", 0.75, 0.5, 0.189], ["Ge", 0.125, 0.125, 0.1417], ["Ge", 0.375, 0.375, 0.1417], ["Ge", 0.125, 0.625, 0.1417], ["Ge", 0.375, 0.875, 0.1417], ["Ge", 0.625, 0.125, 0.1417], ["Ge", 0.875, 0.375, 0.1417], ["Ge", 0.625, 0.625, 0.1417], ["Ge", 0.875, 0.875, 0.1417], ["Ge", 0.9955, 0.0016, 0.0897], ["Ge", 0.2534, 0.2508, 0.0923], ["Ge", 0.0038, 0.5017, 0.0922], ["Ge", 0.2476, 0.7545, 0.0908], ["Ge", 0.4992, 0.9992, 0.0935], ["Ge", 0.7543, 0.247, 0.0933], ["Ge", 0.4968, 0.4964, 0.0936], ["Ge", 0.7459, 0.7564, 0.0967], ["Ge", 0.133, 0.3816, 0.0426], ["Ge", 0.3952, 0.1391, 0.046], ["Ge", 0.1216, 0.879, 0.0385], ["Ge", 0.3764, 0.6237, 0.0456], ["Ge", 0.6235, 0.3675, 0.0478], ["Ge", 0.8563, 0.116, 0.0391], ["Ge", 0.6362, 0.8846, 0.0463], ["Ge", 0.8729, 0.6381, 0.0514], ["Ge", 0.0036, 0.2474, 0.9993], ["Ge", 0.2462, 0.0343, 0.9998], ["Ge", 0.9557, 0.7745, 0.9938], ["Ge", 0.2423, 0.5247, 0.9916], ["Ge", 0.5553, 0.2345, 0.9858], ["Ge", 0.7369, 0.9816, 0.9773], ["Ge", 0.5327, 0.7272, 0.0024], ["Ge", 0.742, 0.5139, 0.0086], ["O", 0.1734, 0.5735, 0.7733], ["O", 0.9955, 0.7439, 0.6713], ["O", 0.6086, 0.36, 0.66], ["Hf", 0.351, 0.3836, 0.7692], ["O", 0.4531, 0.7678, 0.951], ["O", 0.529, 0.7776, 0.6985], ["O", 0.7489, 0.2242, 0.7572], ["O", 0.9599, 0.6106, 0.7916], ["Hf", 0.6643, 0.1643, 0.8898], ["O", 0.4034, 0.5386, 0.7042], ["O", 0.2142, 0.8316, 0.8242], ["O", 0.7976, 0.9474, 0.719], ["Hf", 0.4425, 0.0787, 0.8302], ["O", 0.7863, 0.0633, 0.9266], ["Hf", 0.8474, 0.6539, 0.6537], ["O", 0.4023, 0.4525, 0.621], ["O", 0.1841, 0.3509, 0.8035], ["O", 0.3309, 0.5247, 0.941], ["O", 0.3857, 0.8722, 0.4903], ["O", 0.0882, 0.8406, 0.7417], ["O", 0.3074, 0.9888, 0.9474], ["O", 0.8366, 0.4355, 0.9732], ["O", 0.2881, 0.6867, 0.5302], ["O", 0.6642, 0.6036, 0.6597], ["O", 0.6395, 0.6119, 0.7601], ["Hf", 0.8503, 0.4067, 0.9081], ["O", 0.7444, 0.4306, 0.7189], ["Hf", 0.3769, 0.6027, 0.5766], ["O", 0.082, 0.054, 0.8999], ["O", 0.6813, 0.4373, 0.8092], ["O", 0.7189, 0.1253, 0.651], ["Hf", 0.2897, 0.6667, 0.8145], ["O", 0.8782, 0.0609, 0.8396], ["O", 0.2385, 0.0548, 0.8308], ["O", 0.5481, 0.2173, 0.5823], ["O", 0.4136, 0.5339, 0.797], ["O", 0.598, 0.1876, 0.8247], ["O", 0.741, 0.5392, 0.8938], ["Hf", 0.5809, 0.5059, 0.7064], ["Hf", 0.2583, 0.9343, 0.7678], ["O", 0.2203, 0.1087, 0.747], ["Al", 0.6303, 0.3, 0.786], ["O", 0.8, 0.7004, 0.5873], ["O", 0.5212, 0.3535, 0.7492], ["Al", 0.3604, 0.6692, 0.9188], ["O", 0.653, 0.8641, 0.9453], ["O", 0.9515, 0.5218, 0.704], ["O", 0.4222, 0.9846, 0.777], ["Hf", 0.9116, 0.8685, 0.5611], ["O", 0.0409, 0.1889, 0.7796], ["Hf", 0.7602, 0.2713, 0.6849], ["O", 0.4109, 0.6574, 0.8647], ["O", 0.9359, 0.4555, 0.5399], ["Hf", 0.103, 0.2172, 0.7111], ["O", 0.5763, 0.0735, 0.9665], ["Hf", 0.8796, 0.2115, 0.8033], ["O", 0.2118, 0.5429, 0.5991], ["O", 0.1191, 0.606, 0.9713], ["Hf", 0.5507, 0.3792, 0.5974], ["Hf", 0.5714, 0.7694, 0.6316], ["O", 0.8408, 0.8299, 0.5016], ["O", 0.3926, 0.7112, 0.6302], ["Hf", 0.0662, 0.4819, 0.8196], ["O", 0.2631, 0.8832, 0.6891], ["Hf", 0.8131, 0.9769, 0.6552], ["O", 0.9358, 0.2824, 0.7014], ["Hf", 0.6947, 0.8042, 0.732], ["O", 0.6988, 0.4635, 0.5729], ["Al", 0.6938, 0.6165, 0.5576], ["O", 0.4685, 0.4757, 0.5378], ["O", 0.2344, 0.7581, 0.9156], ["Hf", 0.0633, 0.5827, 0.5662], ["Hf", 0.6165, 0.0552, 0.5781], ["O", 0.9114, 0.6885, 0.9427], ["Al", 0.2011, 0.1868, 0.8008], ["O", 0.0416, 0.8339, 0.8899], ["O", 0.2223, 0.2759, 0.8975], ["O", 0.8049, 0.837, 0.8756], ["O", 0.9879, 0.2737, 0.9394], ["O", 0.3909, 0.931, 0.8726], ["Hf", 0.7395, 0.7052, 0.9174], ["O", 0.3386, 0.7639, 0.7611], ["O", 0.6527, 0.6317, 0.9766], ["Hf", 0.0767, 0.6619, 0.9095], ["O", 0.4663, 0.1634, 0.895], ["O", 0.3643, 0.2327, 0.8063], ["Hf", 0.5596, 0.5546, 0.8381], ["O", 0.061, 0.0715, 0.6821], ["O", 0.1703, 0.5925, 0.8585], ["O", 0.6502, 0.2806, 0.9394], ["O", 0.6627, 0.8624, 0.7903], ["O", 0.1144, 0.3566, 0.6565], ["O", 0.736, 0.8158, 0.6571], ["Hf", 0.3882, 0.3215, 0.9067], ["Al", 0.6702, 0.8612, 0.8461], ["Hf", 0.2569, 0.4688, 0.6637], ["O", 0.9879, 0.4975, 0.8847], ["O", 0.496, 0.4267, 0.8738], ["O", 0.7912, 0.2595, 0.534], ["O", 0.7707, 0.973, 0.584], ["Al", 0.8291, 0.3754, 0.5712], ["O", 0.6247, 0.7164, 0.8644], ["Al", 0.1164, 0.192, 0.9227], ["O", 0.3454, 0.3324, 0.4892], ["Hf", 0.0438, 0.6623, 0.7323], ["O", 0.0945, 0.5588, 0.4998], ["O", 0.5665, 0.0272, 0.5166], ["Hf", 0.4861, 0.9467, 0.9273], ["Hf", 0.8092, 0.5279, 0.7672], ["O", 0.884, 0.903, 0.9689], ["O", 0.6, 0.9887, 0.8709], ["O", 0.1955, 0.6234, 0.6887], ["O", 0.956, 0.5356, 0.6203], ["Hf", 0.9177, 0.9694, 0.8929], ["O", 0.6871, 0.6296, 0.5002], ["O", 0.5393, 0.9309, 0.6112], ["Hf", 0.2081, 0.9225, 0.8829], ["O", 0.4204, 0.302, 0.97], ["O", 0.8316, 0.689, 0.7275], ["O", 0.0379, 0.7482, 0.5666], ["Al", 0.9686, 0.4102, 0.6605], ["O", 0.8024, 0.2697, 0.8671], ["O", 0.1542, 0.1453, 0.4903], ["Hf", 0.089, 0.8994, 0.678], ["O", 0.5543, 0.665, 0.5768], ["O", 0.8501, 0.3371, 0.6281], ["O", 0.2625, 0.3405, 0.7143], ["O", 0.9168, 0.3905, 0.8004], ["O", 0.0042, 0.9931, 0.5309], ["O", 0.1392, 0.15, 0.9806], ["Hf", 0.3507, 0.7261, 0.6968], ["O", 0.9642, 0.9288, 0.6264]]}, "structure_after_r2scan": {"lattice_angstrom": [[11.361, 0.0, 0.0], [0.0, 11.361, 0.0], [0.0, 0.0, 30.06]], "sites_fractional": [["Ge", 0.0446, 0.04, 0.4779], ["Ge", 0.2446, 0.2444, 0.4588], ["Ge", 0.9675, 0.4651, 0.4823], ["Ge", 0.2873, 0.7652, 0.478], ["Ge", 0.494, 0.9805, 0.4718], ["Ge", 0.8067, 0.2924, 0.4789], ["Ge", 0.451, 0.4488, 0.4813], ["Ge", 0.7523, 0.7392, 0.4698], ["Ge", 0.1097, 0.3792, 0.422], ["Ge", 0.384, 0.1157, 0.4211], ["Ge", 0.132, 0.8742, 0.4325], ["Ge", 0.3753, 0.6131, 0.4292], ["Ge", 0.6277, 0.3676, 0.4354], ["Ge", 0.8811, 0.1273, 0.4309], ["Ge", 0.6266, 0.8664, 0.4233], ["Ge", 0.8831, 0.6118, 0.4263], ["Ge", 0.9953, 0.2457, 0.3773], ["Ge", 0.2487, 0.9937, 0.3789], ["Ge", 0.0033, 0.7496, 0.3821], ["Ge", 0.2461, 0.4998, 0.3792], ["Ge", 0.507, 0.2523, 0.3801], ["Ge", 0.7531, 0.0014, 0.381], ["Ge", 0.4968, 0.7424, 0.3792], ["Ge", 0.7444, 0.4971, 0.3812], ["Ge", 0.125, 0.125, 0.3307], ["Ge", 0.375, 0.375, 0.3307], ["Ge", 0.125, 0.625, 0.3307], ["Ge", 0.375, 0.875, 0.3307], ["Ge", 0.625, 0.125, 0.3307], ["Ge", 0.875, 0.375, 0.3307], ["Ge", 0.625, 0.625, 0.3307], ["Ge", 0.875, 0.875, 0.3307], ["Ge", 0.0, 0.0, 0.2834], ["Ge", 0.25, 0.25, 0.2834], ["Ge", 0.0, 0.5, 0.2834], ["Ge", 0.25, 0.75, 0.2834], ["Ge", 0.5, 0.0, 0.2834], ["Ge", 0.75, 0.25, 0.2834], ["Ge", 0.5, 0.5, 0.2834], ["Ge", 0.75, 0.75, 0.2834], ["Ge", 0.125, 0.375, 0.2362], ["Ge", 0.375, 0.125, 0.2362], ["Ge", 0.125, 0.875, 0.2362], ["Ge", 0.375, 0.625, 0.2362], ["Ge", 0.625, 0.375, 0.2362], ["Ge", 0.875, 0.125, 0.2362], ["Ge", 0.625, 0.875, 0.2362], ["Ge", 0.875, 0.625, 0.2362], ["Ge", 0.0, 0.25, 0.189], ["Ge", 0.25, 0.0, 0.189], ["Ge", 0.0, 0.75, 0.189], ["Ge", 0.25, 0.5, 0.189], ["Ge", 0.5, 0.25, 0.189], ["Ge", 0.75, 0.0, 0.189], ["Ge", 0.5, 0.75, 0.189], ["Ge", 0.75, 0.5, 0.189], ["Ge", 0.125, 0.125, 0.1417], ["Ge", 0.375, 0.375, 0.1417], ["Ge", 0.125, 0.625, 0.1417], ["Ge", 0.375, 0.875, 0.1417], ["Ge", 0.625, 0.125, 0.1417], ["Ge", 0.875, 0.375, 0.1417], ["Ge", 0.625, 0.625, 0.1417], ["Ge", 0.875, 0.875, 0.1417], ["Ge", 0.9924, 0.0033, 0.0903], ["Ge", 0.2507, 0.2543, 0.0926], ["Ge", 0.002, 0.5051, 0.093], ["Ge", 0.2461, 0.756, 0.0912], ["Ge", 0.4945, 0.0035, 0.0942], ["Ge", 0.7522, 0.2497, 0.0939], ["Ge", 0.4944, 0.4976, 0.094], ["Ge", 0.7424, 0.7596, 0.0972], ["Ge", 0.1306, 0.3865, 0.0427], ["Ge", 0.3918, 0.1434, 0.0459], ["Ge", 0.1185, 0.8807, 0.0392], ["Ge", 0.3739, 0.6252, 0.0457], ["Ge", 0.621, 0.3702, 0.0484], ["Ge", 0.8543, 0.1198, 0.0397], ["Ge", 0.6279, 0.8866, 0.0468], ["Ge", 0.8704, 0.6411, 0.0523], ["Ge", 0.0015, 0.2496, 0.0027], ["Ge", 0.2408, 0.038, 0.0028], ["Ge", 0.9491, 0.7791, 0.9962], ["Ge", 0.2372, 0.5315, 0.9922], ["Ge", 0.5442, 0.2416, 0.9877], ["Ge", 0.7322, 0.9848, 0.9802], ["Ge", 0.5278, 0.7315, 0.003], ["Ge", 0.7382, 0.5189, 0.0109], ["O", 0.1605, 0.5805, 0.7749], ["O", 0.98, 0.7578, 0.6763], ["O", 0.5923, 0.3717, 0.6621], ["Hf", 0.3349, 0.392, 0.7709], ["O", 0.447, 0.7722, 0.9521], ["O", 0.5188, 0.7973, 0.6984], ["O", 0.7341, 0.2355, 0.7585], ["O", 0.9469, 0.6219, 0.7938], ["Hf", 0.6559, 0.1712, 0.8917], ["O", 0.3907, 0.5539, 0.7041], ["O", 0.205, 0.8416, 0.8264], ["O", 0.7886, 0.9695, 0.7201], ["Hf", 0.4308, 0.0902, 0.8317], ["O", 0.7783, 0.0687, 0.9296], ["Hf", 0.8317, 0.6686, 0.657], ["O", 0.3861, 0.4619, 0.6225], ["O", 0.17, 0.3583, 0.8067], ["O", 0.3227, 0.5326, 0.9407], ["O", 0.3877, 0.8799, 0.4917], ["O", 0.079, 0.8507, 0.7448], ["O", 0.301, 0.9942, 0.9502], ["O", 0.8321, 0.44, 0.9758], ["O", 0.2806, 0.6968, 0.5302], ["O", 0.6503, 0.6186, 0.6629], ["O", 0.6173, 0.6129, 0.7656], ["Hf", 0.8446, 0.4118, 0.9108], ["O", 0.7305, 0.443, 0.7207], ["Hf", 0.3643, 0.6138, 0.578], ["O", 0.0731, 0.0624, 0.9026], ["O", 0.6734, 0.4432, 0.8123], ["O", 0.7113, 0.137, 0.6509], ["Hf", 0.2771, 0.677, 0.8146], ["O", 0.8663, 0.0707, 0.8415], ["O", 0.2225, 0.064, 0.8312], ["O", 0.5357, 0.2255, 0.585], ["O", 0.3955, 0.5443, 0.7969], ["O", 0.5875, 0.1955, 0.8262], ["O", 0.7393, 0.5453, 0.8981], ["Hf", 0.566, 0.5167, 0.7085], ["Hf", 0.2448, 0.9442, 0.77], ["O", 0.2004, 0.1157, 0.7462], ["Al", 0.6168, 0.3107, 0.7882], ["O", 0.7783, 0.7108, 0.5908], ["O", 0.507, 0.3656, 0.7522], ["Al", 0.3523, 0.6778, 0.9187], ["O", 0.6463, 0.8688, 0.9481], ["O", 0.935, 0.5362, 0.7078], ["O", 0.4085, 0.9946, 0.7793], ["Hf", 0.9042, 0.8795, 0.5611], ["O", 0.0258, 0.1997, 0.7805], ["Hf", 0.7426, 0.2833, 0.6864], ["O", 0.4008, 0.6707, 0.8642], ["O", 0.9128, 0.4694, 0.5432], ["Hf", 0.0809, 0.2248, 0.7116], ["O", 0.5654, 0.0799, 0.9687], ["Hf", 0.8645, 0.2223, 0.8043], ["O", 0.1984, 0.5586, 0.6021], ["O", 0.113, 0.6126, 0.9733], ["Hf", 0.5333, 0.3875, 0.5989], ["Hf", 0.567, 0.781, 0.6316], ["O", 0.825, 0.8397, 0.5032], ["O", 0.3838, 0.7256, 0.6305], ["Hf", 0.053, 0.4919, 0.8216], ["O", 0.2491, 0.8961, 0.6892], ["Hf", 0.8183, 0.9963, 0.6561], ["O", 0.9193, 0.2971, 0.7043], ["Hf", 0.6849, 0.8312, 0.7319], ["O", 0.682, 0.4696, 0.5754], ["Al", 0.6806, 0.6219, 0.5595], ["O", 0.4559, 0.483, 0.5394], ["O", 0.2266, 0.7671, 0.9179], ["Hf", 0.0477, 0.5854, 0.5689], ["Hf", 0.6149, 0.068, 0.5795], ["O", 0.9049, 0.696, 0.9451], ["Al", 0.1857, 0.1951, 0.8006], ["O", 0.0329, 0.8426, 0.8918], ["O", 0.218, 0.2831, 0.9015], ["O", 0.7967, 0.8452, 0.8778], ["O", 0.9835, 0.2791, 0.9433], ["O", 0.3804, 0.946, 0.8748], ["Hf", 0.7321, 0.7107, 0.9187], ["O", 0.3243, 0.775, 0.7612], ["O", 0.648, 0.6367, 0.9789], ["Hf", 0.0695, 0.6712, 0.9114], ["O", 0.4592, 0.1759, 0.8968], ["O", 0.3494, 0.2381, 0.8056], ["Hf", 0.5464, 0.5673, 0.8344], ["O", 0.0163, 0.0772, 0.6858], ["O", 0.1589, 0.605, 0.8593], ["O", 0.6423, 0.2861, 0.9417], ["O", 0.6543, 0.875, 0.7922], ["O", 0.0973, 0.3688, 0.659], ["O", 0.7308, 0.8354, 0.6587], ["Hf", 0.3823, 0.3356, 0.9082], ["Al", 0.6623, 0.8686, 0.8479], ["Hf", 0.2423, 0.4818, 0.6654], ["O", 0.9819, 0.5027, 0.8872], ["O", 0.4834, 0.4361, 0.8707], ["O", 0.7807, 0.2642, 0.5365], ["O", 0.771, 0.9888, 0.5861], ["Al", 0.8119, 0.3827, 0.5736], ["O", 0.6189, 0.7219, 0.8652], ["Al", 0.1116, 0.1985, 0.9258], ["O", 0.342, 0.3368, 0.4893], ["Hf", 0.0346, 0.673, 0.7351], ["O", 0.0917, 0.539, 0.5053], ["O", 0.5692, 0.0391, 0.517], ["Hf", 0.4793, 0.955, 0.9293], ["Hf", 0.7955, 0.539, 0.7692], ["O", 0.88, 0.9097, 0.9727], ["O", 0.5921, 0.9953, 0.8737], ["O", 0.1827, 0.6369, 0.6909], ["O", 0.9426, 0.5504, 0.6245], ["Hf", 0.9082, 0.9786, 0.8941], ["O", 0.6799, 0.6329, 0.5018], ["O", 0.5359, 0.9412, 0.6096], ["Hf", 0.1986, 0.9317, 0.8847], ["O", 0.4161, 0.3208, 0.9716], ["O", 0.8067, 0.7025, 0.7304], ["O", 0.0197, 0.7485, 0.5628], ["Al", 0.9522, 0.4248, 0.6638], ["O", 0.7947, 0.2765, 0.8694], ["O", 0.1533, 0.1496, 0.4912], ["Hf", 0.0756, 0.9092, 0.6806], ["O", 0.5419, 0.6715, 0.5781], ["O", 0.8355, 0.3506, 0.6308], ["O", 0.2467, 0.353, 0.7163], ["O", 0.905, 0.4002, 0.802], ["O", 0.0007, 0.9996, 0.5305], ["O", 0.1348, 0.1534, 0.9836], ["Hf", 0.3417, 0.7414, 0.6964], ["O", 0.964, 0.9301, 0.6251]]}, "definitions": "The barrier for holes is the channel's valence edge less the insulator's, and that for electrons is the insulator's conduction edge less the channel's. By our own rule, the glass's valence edge passes over one filled level for every 20 anions, which in oxides usually puts it 0.2 to 0.7 eV under the highest, and with nitrogen can put it further. Its conduction edge passes over up to as many empty levels that are spread over fewer than ten atoms.", "run_times": ["r²SCAN and HSE06 on the channel's crystal in our DFT code (8 atoms): 44 s on 16 vCPUs (Intel Xeon).", "melt, quench and vibrations of the glass with PET-MAD, 6 runs (116 atoms): 1,861 to 2,797 s each on 4 vCPUs (AMD EPYC).", "r²SCAN relaxation of the glass in our DFT code, 6 runs (116 atoms): 190 to 754 s each on 16 vCPUs (AMD EPYC, Intel Xeon).", "levels of the glass in our DFT code, once with HSE06 and twice with dielectric-dependent PBE0, 6 runs (116 atoms): 586 to 992 s each on 16 vCPUs (AMD EPYC, Intel Xeon).", "melt and quench of the insulator on the channel with PET-MAD, 10 runs (220 atoms): 719 to 1,246 s each on 16 vCPUs (AMD EPYC, Intel Xeon).", "r²SCAN relaxation of the stack in our DFT code, 10 runs (220 atoms): 280 to 566 s each on 16 vCPUs (AMD EPYC, Intel Xeon)."]}